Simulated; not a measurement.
{"formula": "BeO", "space_group": "P6_3mc", "property": "a dopant's or impurity's charge states, levels and formation energy", "of": {"defect": "Pb on Be's site"}, "series": ["Guests on Be's site in BeO (P6_3mc)", "Pb on Be's site in different crystals"], "results": {"r²SCAN": {"method": {"name": "r²SCAN supercell at one k-point, searched from several starting structures in PBEsol, corrected for its size, and set against HSE06's band edges, with the energies of the states that are stable or nearly so from a larger supercell of 224 atoms", "program": "VASP 6.6.1 for the supercells and the alignment of the band edges, and our DFT code for the host's permittivities, gap in HSE06 and competing phases, with our own scripts for the search, the relaxations and the size correction", "known_error": "As it's run here, against 16 measured levels of s and p elements on a site (12 in Si or Ge), this method was 0.09 eV off on average, or 7% of the gap (34% at worst), where guessing mid-gap is 31% off. That passed our mark. It gave no value for 2 more. The tests of the method as it's run here weren't blind: the calculation, and our rules for which values count, were refined after results on those cases had been seen, though nothing was fitted to them. Formation energies were checked only for 8 interstitial 3d metals in Si, and were 0.43 eV (16%) from measured ones on average, and mostly too low.", "formation_energies": "They are VASP's, all lowered by 0.13 eV, which is our DFT code's difference from it on single points at a charge of 0, each with its own elements. That is because VASP's PAW files here are lighter."}, "values": {"host_band_gap_in_HSE06_eV": 9.56, "stable_charges": [2, 1, 0, -1, -2, -4], "further_charges_may_be_stable": true, "transition_levels": [{"charges": "+2/+1", "above_valence_band_eV": 2.92, "below_conduction_band_eV": 6.65}, {"charges": "+1/0", "above_valence_band_eV": 3.77, "below_conduction_band_eV": 5.79}, {"charges": "0/-1", "above_valence_band_eV": 8.07, "below_conduction_band_eV": 1.49}, {"charges": "-1/-2", "above_valence_band_eV": 8.38, "below_conduction_band_eV": 1.18}, {"charges": "-2/-4", "above_valence_band_eV": 8.87, "below_conduction_band_eV": 0.7}], "formation_energy_with_fermi_level_at_valence_band_top_eV": {"+2": 0.22, "+1": 3.13, "0": 6.9, "-1": 14.97, "-2": 23.36, "-3": 32.25, "-4": 41.09}, "formation_energy_with_fermi_level_in_mid_gap_eV": 6.9, "growth_for_these_energies": {"favours_the_defect": "most", "chemical_potentials_from_elements_at_0_K_eV": {"Pb": 0.0, "Be": -3.46}, "in_equilibrium_with": ["solid PbO from the Materials Project"]}, "unpaired_electrons": {"+2": 0, "+1": 1, "0": 0, "-1": 1, "-2": 0, "-4": 0}, "capture_of_a_carrier": {"charge_before": 1, "captures": "electron", "zero_phonon_line_eV": 5.79, "relaxation_energy_eV": 1.15, "mean_phonon_energy_meV": 101, "huang_rhys_factor": 11.4, "classical_barrier_to_nonradiative_capture_eV": 4.71, "emission_peak_if_radiative_eV": 4.65, "emission_width_at_300_K_eV": 0.82}}, "bader_charges": {"method": "Bader's partition of r²SCAN's density in our DFT code, on VASP's structures and spins, in units of e. They are usually much smaller than formal charges.", "by_the_cell's_charge": {"+2": {"guest": 2.1, "atom_that_it_replaces": 1.76, "nearest_neighbours": [{"element": "O", "count": 4, "mean_charge": -1.45, "in_the_perfect_crystal": -1.76}]}, "+1": {"guest": 1.66, "atom_that_it_replaces": 1.76, "nearest_neighbours": [{"element": "O", "count": 4, "mean_charge": -1.54, "in_the_perfect_crystal": -1.76}]}, "0": {"guest": 1.31, "atom_that_it_replaces": 1.76, "nearest_neighbours": [{"element": "O", "count": 4, "mean_charge": -1.65, "in_the_perfect_crystal": -1.76}]}, "−1": {"guest": 0.74, "atom_that_it_replaces": 1.76, "nearest_neighbours": [{"element": "Be", "count": 2, "mean_charge": 1.75, "in_the_perfect_crystal": 1.76}, {"element": "O", "count": 4, "mean_charge": -1.69, "in_the_perfect_crystal": -1.76}]}, "−2": {"guest": 0.08, "atom_that_it_replaces": 1.76, "nearest_neighbours": [{"element": "Be", "count": 5, "mean_charge": 1.75, "in_the_perfect_crystal": 1.76}, {"element": "O", "count": 4, "mean_charge": -1.71, "in_the_perfect_crystal": -1.76}]}, "−4": {"guest": -1.22, "atom_that_it_replaces": 1.76, "nearest_neighbours": [{"element": "Be", "count": 9, "mean_charge": 1.74, "in_the_perfect_crystal": 1.76}, {"element": "O", "count": 4, "mean_charge": -1.77, "in_the_perfect_crystal": -1.76}]}}}, "second_code": {"method": "Our DFT code repeated the stable states in r²SCAN as single points on VASP's structures and spins, with its own PAW files and its own energies of the elements. It then searched each for a lower electronic state, with the spin free and the atoms held. The structures, the band edges, any change in a larger supercell and any hydrogen-like estimate are taken from the first calculation, so those aren't checked.", "levels_above_valence_band": {"(+2/+1)": {"VASP_eV": 2.92, "dft_eV": 2.92, "difference_as_percent_of_the_gap": 0.0}, "(+1/0)": {"VASP_eV": 3.77, "dft_eV": 3.78, "difference_as_percent_of_the_gap": 0.1}, "(0/−1)": {"VASP_eV": 8.07, "dft_eV": 8.08, "difference_as_percent_of_the_gap": 0.1}, "(−1/−2)": {"VASP_eV": 8.38, "dft_eV": 8.37, "difference_as_percent_of_the_gap": -0.1}, "(−2/−4)": {"VASP_eV": 8.87, "dft_eV": 8.85, "difference_as_percent_of_the_gap": -0.2}}, "formation_energy_from_the_elements_in_mid_gap": {"VASP_eV": 10.49, "dft_eV": 10.36, "difference_as_percent": -1.2}, "search_by_charge": {"+2": "It found no state more than 0.05 eV lower.", "+1": "It found no state more than 0.05 eV lower.", "0": "It found no state more than 0.05 eV lower.", "−1": "It found no state more than 0.05 eV lower.", "−2": "It found no state more than 0.05 eV lower.", "−4": "It found no state more than 0.05 eV lower."}}, "g0w0": {"method": "Our DFT code ran G₀W₀ from r²SCAN, without spin–orbit coupling, on the host's own cell, with a k-mesh of 5×5×3, and on the defect's closed shells, with the supercell's 104 sites and one k-point. A closed shell's quasiparticle gives the level with the atoms held, and our own code corrects that for the cell's size, taking its charge as a point. VASP's energy of the relaxation that follows is added where an electron leaves, and subtracted where one arrives. A level that takes several electrons at once is the mean of its steps. These levels weren't converged in the cell's size or checked against measurements, and a d or f level can depend strongly on the functional from which G₀W₀ starts.", "host's_gap_eV": 11.27, "levels": {"(+2/+1)": {"r²SCAN's_level_as_percent_of_HSE06's_gap": 30, "G₀W₀'s_level_above_its_valence_band_eV": 3.62, "as_percent_of_its_gap": 32, "steps": [{"from_charge": 2, "to_charge": 1, "G₀W₀'s_level_with_the_atoms_held_eV": 4.78, "r²SCAN's_relaxation_energy_eV": 1.16}]}, "(+1/0)": {"r²SCAN's_level_as_percent_of_HSE06's_gap": 39, "G₀W₀'s_level_above_its_valence_band_eV": 4.42, "as_percent_of_its_gap": 39, "steps": [{"from_charge": 0, "to_charge": 1, "G₀W₀'s_level_with_the_atoms_held_eV": 3.36, "r²SCAN's_relaxation_energy_eV": 1.11, "change_in_a_larger_supercell_eV": -0.04}]}, "(0/−1)": {"r²SCAN's_level_as_percent_of_HSE06's_gap": 84, "G₀W₀'s_level_above_its_valence_band_eV": 8.87, "as_percent_of_its_gap": 79, "steps": [{"from_charge": 0, "to_charge": -1, "G₀W₀'s_level_with_the_atoms_held_eV": 10.3, "r²SCAN's_relaxation_energy_eV": 1.33, "change_in_a_larger_supercell_eV": -0.09}]}, "(−1/−2)": {"r²SCAN's_level_as_percent_of_HSE06's_gap": 88, "G₀W₀'s_level_above_its_valence_band_eV": 9.09, "as_percent_of_its_gap": 81, "steps": [{"from_charge": -2, "to_charge": -1, "G₀W₀'s_level_with_the_atoms_held_eV": 7.94, "r²SCAN's_relaxation_energy_eV": 1.33, "change_in_a_larger_supercell_eV": -0.18}]}, "(−2/−4)": {"r²SCAN's_level_as_percent_of_HSE06's_gap": 93, "G₀W₀'s_level_above_its_valence_band_eV": 9.69, "as_percent_of_its_gap": 86, "steps": [{"from_charge": -2, "to_charge": -3, "G₀W₀'s_level_with_the_atoms_held_eV": 11.45, "r²SCAN's_relaxation_energy_eV": 1.43, "change_in_a_larger_supercell_eV": -0.28}, {"from_charge": -4, "to_charge": -3, "G₀W₀'s_level_with_the_atoms_held_eV": 8.75, "r²SCAN's_relaxation_energy_eV": 1.43, "change_in_a_larger_supercell_eV": -0.54}]}}}}, "HSE06": {"method": {"name": "HSE06 supercell at one k-point, with the atoms relaxed from where r²SCAN left them after a search in PBEsol, and corrected for its size, with r²SCAN's changes of energy in a larger supercell of 224 atoms", "program": "Our DFT code, after the semilocal runs in VASP 6.6.1, with our own scripts for the search, the relaxations and the size correction", "known_error": "As it's run here, against 18 measured levels of s and p elements on a site (13 in Si or Ge), this method was 0.08 eV off on average, or 9% of the gap (36% at worst), and mostly too high, where guessing mid-gap is 32% off. That passed our mark. The tests of the method as it's run here weren't blind: the calculation, and our rules for which values count, were refined after results on those cases had been seen, though nothing was fitted to them."}, "values": {"host_band_gap_eV": 9.56, "stable_charges": [2, 1, 0, -1, -2, -4], "further_charges_may_be_stable": true, "transition_levels": [{"charges": "+2/+1", "above_valence_band_eV": 2.88, "below_conduction_band_eV": 6.68}, {"charges": "+1/0", "above_valence_band_eV": 3.66, "below_conduction_band_eV": 5.91}, {"charges": "0/-1", "above_valence_band_eV": 7.89, "below_conduction_band_eV": 1.67}, {"charges": "-1/-2", "above_valence_band_eV": 8.14, "below_conduction_band_eV": 1.42}, {"charges": "-2/-4", "above_valence_band_eV": 8.68, "below_conduction_band_eV": 0.88}], "capture_of_a_carrier": {"charge_before": 1, "captures": "electron", "zero_phonon_line_eV": 5.91, "relaxation_energy_eV": 1.18, "mean_phonon_energy_meV": 100, "huang_rhys_factor": 11.7, "classical_barrier_to_nonradiative_capture_eV": 4.74, "emission_peak_if_radiative_eV": 4.73, "emission_width_at_300_K_eV": 0.83}}}, "DD-RSH-CAM": {"method": {"name": "DD-RSH-CAM supercell at one k-point, with the atoms relaxed from where r²SCAN left them after a search in PBEsol, and corrected for its size, with r²SCAN's changes of energy in a larger supercell of 224 atoms", "program": "Our DFT code, after the semilocal runs in VASP 6.6.1, with our own scripts for the search, the relaxations and the size correction", "known_error": "As it's run here, against 16 measured levels of s and p elements on a site (13 in Si or Ge), this method was 0.10 eV off on average, or 10% of the gap (42% at worst), and mostly too high, where guessing mid-gap is 31% off. That passed our mark. It gave no value for 2 more. The tests of the method as it's run here weren't blind: the calculation, and our rules for which values count, were refined after results on those cases had been seen, though nothing was fitted to them."}, "values": {"host_band_gap_eV": 11.66, "stable_charges": [2, 1, 0, -1, -2, -4], "further_charges_may_be_stable": true, "transition_levels": [{"charges": "+2/+1", "above_valence_band_eV": 4.4, "below_conduction_band_eV": 7.27}, {"charges": "+1/0", "above_valence_band_eV": 5.14, "below_conduction_band_eV": 6.52}, {"charges": "0/-1", "above_valence_band_eV": 9.32, "below_conduction_band_eV": 2.34}, {"charges": "-1/-2", "above_valence_band_eV": 9.59, "below_conduction_band_eV": 2.07}, {"charges": "-2/-4", "above_valence_band_eV": 10.12, "below_conduction_band_eV": 1.54}], "capture_of_a_carrier": {"charge_before": 1, "captures": "electron", "zero_phonon_line_eV": 6.52, "relaxation_energy_eV": 1.24, "mean_phonon_energy_meV": 102, "huang_rhys_factor": 12.2, "classical_barrier_to_nonradiative_capture_eV": 5.6, "emission_peak_if_radiative_eV": 5.28, "emission_width_at_300_K_eV": 0.85}}}}, "agreement": "The functionals r²SCAN, HSE06 and DD-RSH-CAM agree that this defect can turn positive (a donor level) or negative (an acceptor level), and that it is stable at a charge of +2, +1, 0, −1, −2 and −4. A level counts here however deep it is, and needn't dope the crystal. Further charges may be stable in each. Of the levels that can be compared, (+2/+1) differs most: r²SCAN, HSE06 and DD-RSH-CAM put it 31%, 30% and 38% of the way up their gaps, and differ by 8% of the gap. These results aren't independent: the hybrids start from r²SCAN's structures and spins, or from each other's, and try no other charge, and r²SCAN takes HSE06's band edges.", "formation_energy_from_the_elements_in_mid_gap": {"about": "The guest comes from its element at 0 K, and any atom that it replaces returns to its own, so no compound limits their chemical potentials. The Fermi level is in the middle of HSE06's gap, and each method has its own lowest charge there. The elements have r²SCAN's structures and magnetic orders in each method, but for weak moments and moves worth under 0.05 eV, and any change that r²SCAN found in a larger supercell is added in each. Unless it's noted otherwise, the r²SCAN and rev-vdW-DF2 values are VASP's, shifted by our DFT code's difference from it on single points in r²SCAN. The HSE06 value comes from the same code and supercells as its levels, with no dispersion forces. The rev-vdW-DF2 value comes from single points in VASP on r²SCAN's structures and spins, at each charge within 0.5 eV of the lowest in r²SCAN. HSE06's and rev-vdW-DF2's formation energies haven't been checked against measurements.", "r²SCAN": {"program": "VASP, shifted towards our DFT code", "charge": 0, "energy_eV": 10.36}, "HSE06": {"program": "our DFT code", "charge": 0, "energy_eV": 10.43, "by_charge_with_fermi_level_at_valence_band_top_eV": {"+2": 3.89, "+1": 6.77, "0": 10.43, "−1": 18.32, "−2": 26.46, "−4": 43.83}}, "rev-vdW-DF2": {"program": "VASP, shifted towards our DFT code", "charge": 0, "energy_eV": 10.23}, "agreement": {"on_the_sign": "they agree", "spread_eV": 0.2, "spread_as_percent_of_the_mean_size": 2}}, "explaining_quantities": {"about": "These are for the first supercell, and the charges that came out stable, except those whose energy is only an estimate. Each functional relaxes from the last one's structure, and stops once it's predicted to gain under 8 meV more (16 in r²SCAN, after its first step), so distances may be a few hundredths of an Å off its own minimum, or still the last one's. One k-point can split bonds that should be equal, by as much as 6% for a soft centre in a narrow gap, and so a splitting of that size doesn't show a real distortion. A guest's move off its site may be false too. Orbitals are Kohn–Sham ones at the supercell's one k-point, which misses the band edges, and count from that functional's own valence-band top with no correction for the cell's charge, so they aren't transition levels. The nearest atoms needn't all be bonded.", "host_band_edges_on_r²SCAN's_structure_with_the_mean_potentials_aligned": {"r²SCAN": {"valence_band_top_eV": 0.0, "conduction_band_bottom_eV": 8.57}, "HSE06": {"valence_band_top_eV": -0.89, "conduction_band_bottom_eV": 8.67}}, "host_static_permittivity_in_r²SCAN_principal_values": [6.7, 6.7, 7.5], "r²SCAN": {"moments_and_shares": "within VASP's atomic spheres", "nearest_atoms_of_the_replaced_atom_Å": {"O": [1.64, 1.64, 1.64, 1.65]}, "by_charge": {"+2": {"nearest_atoms_Å": {"O": [1.99, 1.99, 2.0, 2.02]}, "guest_off_its_site_Å": 0.05, "largest_move_of_a_host_atom_Å": 0.37, "the_cell's_moment_μB": 0, "highest_filled_orbital": {"eV": -0.3, "percent_on_the_guest": 0}, "lowest_empty_orbital": {"eV": 3.09, "percent_on_the_guest": 33}}, "+1": {"nearest_atoms_Å": {"O": [2.08, 2.08, 2.09, 2.09]}, "guest_off_its_site_Å": 0.02, "largest_move_of_a_host_atom_Å": 0.46, "the_cell's_moment_μB": 1, "moment_on_the_guest_μB": 0.22, "highest_filled_orbital": {"eV": 2.59, "percent_on_the_guest": 32}, "lowest_empty_orbital": {"eV": 3.47, "percent_on_the_guest": 32}}, "0": {"nearest_atoms_Å": {"O": [2.17, 2.17, 2.17, 2.19]}, "guest_off_its_site_Å": 0.09, "largest_move_of_a_host_atom_Å": 0.62, "the_cell's_moment_μB": 0, "highest_filled_orbital": {"eV": 2.91, "percent_on_the_guest": 30}, "lowest_empty_orbital": {"eV": 7.7, "percent_on_the_guest": 49}}, "-1": {"nearest_atoms_Å": {"O": [2.2, 2.2, 2.22, 2.35], "Be": [2.65, 2.66, 2.71, 2.71, 2.71]}, "guest_off_its_site_Å": 0.18, "largest_move_of_a_host_atom_Å": 0.73, "the_cell's_moment_μB": 1, "moment_on_the_guest_μB": 0.29, "highest_filled_orbital": {"eV": 6.38, "percent_on_the_guest": 48}, "lowest_empty_orbital": {"eV": 7.63, "percent_on_the_guest": 47}}, "-2": {"nearest_atoms_Å": {"O": [2.21, 2.23, 2.24, 2.51], "Be": [2.46, 2.52, 2.64, 2.69, 2.69, 2.75]}, "guest_off_its_site_Å": 0.23, "largest_move_of_a_host_atom_Å": 0.78, "the_cell's_moment_μB": 0, "highest_filled_orbital": {"eV": 6.23, "percent_on_the_guest": 43}, "lowest_empty_orbital": {"eV": 7.79, "percent_on_the_guest": 45}}, "-4": {"nearest_atoms_Å": {"O": [2.19, 2.49, 2.49, 2.49], "Be": [2.48, 2.51, 2.51, 2.55, 2.56, 2.57, 2.58, 2.58]}, "guest_off_its_site_Å": 0.28, "largest_move_of_a_host_atom_Å": 0.82, "the_cell's_moment_μB": 0, "highest_filled_orbital": {"eV": 5.88, "percent_on_the_guest": 39}, "lowest_empty_orbital": {"eV": 8.27, "percent_on_the_guest": 38}}}}, "HSE06": {"moments_and_shares": "Hirshfeld's and Voronoi's, in our DFT code", "nearest_atoms_of_the_replaced_atom_Å": {"O": [1.64, 1.64, 1.64, 1.65]}, "by_charge": {"+2": {"nearest_atoms_Å": {"O": [1.98, 1.98, 1.98, 2.0]}, "guest_off_its_site_Å": 0.05, "largest_move_of_a_host_atom_Å": 0.36, "the_cell's_moment_μB": 0, "highest_filled_orbital": {"eV": -0.32, "percent_on_the_guest": 0}, "lowest_empty_orbital": {"eV": 4.44, "percent_on_the_guest": 32}}, "+1": {"nearest_atoms_Å": {"O": [2.07, 2.07, 2.07, 2.08]}, "guest_off_its_site_Å": 0.02, "largest_move_of_a_host_atom_Å": 0.45, "the_cell's_moment_μB": 1, "moment_on_the_guest_μB": 0.28, "highest_filled_orbital": {"eV": 2.97, "percent_on_the_guest": 31}, "lowest_empty_orbital": {"eV": 4.69, "percent_on_the_guest": 31}}, "0": {"nearest_atoms_Å": {"O": [2.16, 2.16, 2.16, 2.21]}, "guest_off_its_site_Å": 0.07, "largest_move_of_a_host_atom_Å": 0.62, "the_cell's_moment_μB": 0, "highest_filled_orbital": {"eV": 3.22, "percent_on_the_guest": 28}, "lowest_empty_orbital": {"eV": 8.7, "percent_on_the_guest": 30}}, "-1": {"nearest_atoms_Å": {"O": [2.2, 2.2, 2.22, 2.36], "Be": [2.66, 2.67, 2.71, 2.71, 2.72]}, "guest_off_its_site_Å": 0.18, "largest_move_of_a_host_atom_Å": 0.73, "the_cell's_moment_μB": 1, "moment_on_the_guest_μB": 0.38, "highest_filled_orbital": {"eV": 6.83, "percent_on_the_guest": 32}, "lowest_empty_orbital": {"eV": 8.57, "percent_on_the_guest": 30}}, "-2": {"nearest_atoms_Å": {"O": [2.22, 2.22, 2.23, 2.53], "Be": [2.45, 2.5, 2.64, 2.66, 2.67]}, "guest_off_its_site_Å": 0.25, "largest_move_of_a_host_atom_Å": 0.79, "the_cell's_moment_μB": 0, "highest_filled_orbital": {"eV": 6.53, "percent_on_the_guest": 28}, "lowest_empty_orbital": {"eV": 8.75, "percent_on_the_guest": 28}}, "-4": {"nearest_atoms_Å": {"O": [2.19, 2.49, 2.5, 2.52], "Be": [2.46, 2.47, 2.49, 2.56, 2.57, 2.57, 2.58, 2.59]}, "guest_off_its_site_Å": 0.29, "largest_move_of_a_host_atom_Å": 0.83, "the_cell's_moment_μB": 0, "highest_filled_orbital": {"eV": 6.2, "percent_on_the_guest": 24}, "lowest_empty_orbital": {"eV": 9.27, "percent_on_the_guest": 24}}}}, "DD-RSH-CAM": {"moments_and_shares": "Hirshfeld's and Voronoi's, in our DFT code", "nearest_atoms_of_the_replaced_atom_Å": {"O": [1.64, 1.64, 1.64, 1.65]}, "by_charge": {"+2": {"nearest_atoms_Å": {"O": [1.96, 1.96, 1.97, 1.99]}, "guest_off_its_site_Å": 0.06, "largest_move_of_a_host_atom_Å": 0.34, "the_cell's_moment_μB": 0, "highest_filled_orbital": {"eV": -0.36, "percent_on_the_guest": 0}, "lowest_empty_orbital": {"eV": 6.89, "percent_on_the_guest": 34}}, "+1": {"nearest_atoms_Å": {"O": [2.06, 2.06, 2.06, 2.08]}, "guest_off_its_site_Å": 0.02, "largest_move_of_a_host_atom_Å": 0.44, "the_cell's_moment_μB": 1, "moment_on_the_guest_μB": 0.28, "highest_filled_orbital": {"eV": 3.5, "percent_on_the_guest": 34}, "lowest_empty_orbital": {"eV": 7.08, "percent_on_the_guest": 32}}, "0": {"nearest_atoms_Å": {"O": [2.15, 2.15, 2.16, 2.2]}, "guest_off_its_site_Å": 0.07, "largest_move_of_a_host_atom_Å": 0.62, "the_cell's_moment_μB": 0, "highest_filled_orbital": {"eV": 3.79, "percent_on_the_guest": 32}, "lowest_empty_orbital": {"eV": 10.89, "percent_on_the_guest": 30}}, "-1": {"nearest_atoms_Å": {"O": [2.19, 2.19, 2.22, 2.37], "Be": [2.66, 2.67, 2.71, 2.71, 2.73]}, "guest_off_its_site_Å": 0.19, "largest_move_of_a_host_atom_Å": 0.73, "the_cell's_moment_μB": 1, "moment_on_the_guest_μB": 0.39, "highest_filled_orbital": {"eV": 7.5, "percent_on_the_guest": 33}, "lowest_empty_orbital": {"eV": 10.76, "percent_on_the_guest": 30}}, "-2": {"nearest_atoms_Å": {"O": [2.21, 2.23, 2.23, 2.54], "Be": [2.45, 2.5, 2.66, 2.67, 2.67]}, "guest_off_its_site_Å": 0.25, "largest_move_of_a_host_atom_Å": 0.79, "the_cell's_moment_μB": 0, "highest_filled_orbital": {"eV": 7.25, "percent_on_the_guest": 30}, "lowest_empty_orbital": {"eV": 10.93, "percent_on_the_guest": 29}}, "-4": {"nearest_atoms_Å": {"O": [2.19, 2.48, 2.49, 2.5], "Be": [2.43, 2.46, 2.48, 2.58, 2.58, 2.58, 2.59, 2.6]}, "guest_off_its_site_Å": 0.29, "largest_move_of_a_host_atom_Å": 0.83, "the_cell's_moment_μB": 0, "highest_filled_orbital": {"eV": 6.89, "percent_on_the_guest": 26}, "lowest_empty_orbital": {"eV": 11.45, "percent_on_the_guest": 24}}}}}, "structure": {"host": {"relaxed_in": "r²SCAN", "relaxed_by": "our DFT code", "cell": {"a": 2.691, "c": 4.371}, "sites": [["Be", "2b", "1/3", "2/3", 0], ["O", "2b", "1/3", "2/3", 0.3777]], "starting_structure": "a measured one from the Crystallography Open Database"}, "defect_in_r²SCAN": {"supercell_vectors_Å": [[6.727, 6.991, 0.0], [-2.691, 9.321, 0.0], [4.036, 2.33, 8.741]], "the_16_nearest_atoms_from_the_guest_by_charge_Å": {"+2": [["O", 1.65, -0.96, -0.59], ["O", -1.65, -0.95, -0.58], ["O", 0.0, 1.91, -0.59], ["O", -0.01, 0.0, 2.02], ["O", 0.0, 0.0, -2.56], ["Be", -1.45, -0.83, -2.26], ["Be", -0.01, 1.67, -2.27], ["Be", 1.44, -0.83, -2.27], ["Be", 1.42, 2.45, 0.07], ["Be", 1.41, -2.46, 0.07], ["Be", -2.84, 0.01, 0.07], ["Be", 2.84, -0.01, 0.07], ["Be", -1.44, -2.46, 0.07], ["Be", -1.42, 2.47, 0.07], ["Be", 1.42, -0.83, 2.36], ["Be", -0.01, 1.65, 2.36]], "+1": [["O", -1.7, -0.97, -0.69], ["O", 1.69, -0.98, -0.7], ["O", -0.01, 0.01, 2.09], ["O", -0.01, 1.97, -0.7], ["O", -0.01, 0.01, -2.67], ["Be", 1.41, -2.43, -0.02], ["Be", 2.82, -0.02, -0.02], ["Be", 1.4, -0.81, 2.31], ["Be", 1.39, 2.45, -0.02], ["Be", -1.45, -2.42, -0.02], ["Be", -2.82, 0.0, -0.02], ["Be", -1.42, -0.8, 2.31], ["Be", -0.01, 1.64, 2.31], ["Be", -1.44, -0.82, -2.3], ["Be", -1.4, 2.47, -0.02], ["Be", 1.43, -0.82, -2.32]], "0": [["O", -0.03, 2.02, -0.79], ["O", 1.74, -1.01, -0.81], ["O", -1.76, -1.0, -0.78], ["O", -0.02, 0.0, 2.19], ["O", -0.02, 0.0, -2.74], ["Be", 1.37, -0.81, 2.26], ["Be", -0.02, 1.61, 2.26], ["Be", -1.42, -0.8, 2.26], ["Be", 1.4, -2.41, -0.1], ["Be", 1.36, 2.44, -0.1], ["Be", 2.79, -0.05, -0.1], ["Be", -2.82, -0.02, -0.1], ["Be", -1.46, -2.41, -0.1], ["Be", -1.39, 2.46, -0.1], ["Be", -1.45, -0.83, -2.33], ["Be", -0.02, 1.67, -2.34]], "-1": [["O", -1.67, -1.11, -0.91], ["O", 0.12, 2.0, -0.91], ["O", 0.04, -0.03, 2.22], ["O", 1.86, -1.08, -0.96], ["Be", -2.65, -0.04, -0.19], ["Be", -1.28, 2.33, -0.18], ["Be", -1.36, -0.84, 2.19], ["Be", 0.05, 1.6, 2.19], ["Be", 1.45, -0.85, 2.13], ["Be", 1.46, 2.39, -0.2], ["Be", -1.36, -2.47, -0.2], ["Be", 1.48, -2.4, -0.2], ["Be", 2.82, -0.1, -0.2], ["O", 0.07, -0.04, -2.85], ["Be", -1.35, -0.88, -2.42], ["Be", 0.08, 1.61, -2.43]], "-2": [["O", 0.16, 1.98, -0.97], ["O", 0.04, -0.05, 2.23], ["O", -1.61, -1.21, -0.98], ["Be", -2.45, -0.03, -0.19], ["O", 1.92, -1.21, -1.08], ["Be", -1.26, 2.18, -0.2], ["Be", 1.45, -0.87, 2.03], ["Be", 0.05, 1.57, 2.18], ["Be", -1.36, -0.86, 2.15], ["Be", 2.74, -0.15, -0.23], ["Be", 1.49, 2.33, -0.25], ["Be", -1.32, -2.52, -0.25], ["Be", 1.5, -2.46, -0.26], ["O", 0.1, -0.09, -2.9], ["Be", 0.11, 1.56, -2.46], ["Be", -1.31, -0.94, -2.46]], "-4": [["O", 0.0, 0.01, 2.19], ["Be", 2.46, 0.04, -0.28], ["O", -1.89, -1.08, -1.2], ["O", 1.88, -1.09, -1.22], ["O", -0.01, 2.18, -1.21], ["Be", -1.24, -2.17, -0.28], ["Be", -1.27, 2.15, -0.28], ["Be", 1.24, -2.2, -0.3], ["Be", 1.28, 2.2, -0.31], ["Be", 1.39, -0.81, 2.01], ["Be", -2.56, 0.03, -0.3], ["Be", -1.42, -0.79, 2.0], ["Be", -0.01, 1.63, 2.01], ["O", 0.0, 0.0, -3.0], ["Be", -1.43, -0.81, -2.59], ["Be", 0.0, 1.66, -2.59]]}}}, "notes": {"on all the methods": ["Charges from +2 to −4 were calculated, in a supercell of 104 atoms whose images lie 9.7 Å apart. There, at one mean-value k-point, away from Γ, VASP relaxed 87 defect structures with PBEsol, and then, with r²SCAN, the best at each charge that the defect held. A relaxation stops, often at its first step in the second functional, once it is predicted to gain under 4 meV more in the first or 8 meV in the second (16 after its first step), and that gain is counted. One that runs out of steps may have up to 50 meV left. The size correction (after Kumagai and Oba) uses a static permittivity of 6.7 to 7.5 by axis. Of the structures in PBEsol, 60 began from random distortions, at charges of +2, +1, 0, −1, −2, −3 and −4. Where PBEsol left other forms near the best there, the lowest few were relaxed in r²SCAN too. That stage found no clearly lower state that is counted.", "At a charge of −4 the larger supercell changed the energy by far more than is usual, so the two cells may have relaxed to different structures, and the energies and levels there are less sure.", "Only the nearest neighbours are listed, so longer bonds may be left out.", "Every value leaves out spin–orbit coupling, which in r²SCAN hardly changes the host's gap.", "The host was relaxed with its symmetry kept. On a coarser k-mesh that both codes took, VASP's gap with the supercell's PAW files differs from our DFT code's in HSE06 by +0.000 eV (+0.0%), and in DD-RSH-CAM by −0.006 eV (−0.1%).", "DD-RSH-CAM's share of exact exchange comes from the electronic permittivity in r²SCAN, and wasn't made self-consistent. Fitted to the screening in the random-phase approximation on r²SCAN's bands, its inverse range is 1.55 Å⁻¹.", "The search can still miss a lower structure. In 91 settled defects of a random sample, twelve further random starting structures at each charge that they held lowered the least energy at some Fermi level by over 0.1 eV in 11, in r²SCAN's first supercell. The median of those falls was 0.4 eV (17% of the gap), and the largest 1.9 eV. Counting unstable charges too, 27 of 424 states fell by over 0.1 eV. This record's values include no such further random structures.", "To scale any error here, 0.1 eV is 1% of this crystal's gap in HSE06. The tests and other runs of ours that the methods' notes cite mostly used earlier builds of the programs."], "on r²SCAN": ["Aligned by the mean electrostatic potential, HSE06's valence-band top lies 0.89 eV below r²SCAN's, and its conduction-band bottom 0.10 eV above r²SCAN's, whose gap is 8.57 eV with the supercell's settings. Unless it is said below, a deep level stays put while those edges move, so its depth changes by that edge's shift.", "With r²SCAN, VASP also relaxed the states that are stable or nearly so in a larger supercell, of 224 atoms whose images lie 12.5 Å apart, and corrected them likewise. That changed their energies by −0.18 eV at +2, −0.18 eV at +1, −0.23 eV at 0, −0.32 eV at −1, −0.51 eV at −2, −0.79 eV at −3 and −1.33 eV at −4. The results include those changes, while the structures and the relaxation that follows a capture are the first cell's. Any other charge takes the change of the nearest one that was repeated. Counting from the valence-band top, the first cell alone gave (+2/+1) at 2.92 eV; (+1/0) at 3.82 eV; (0/−1) at 8.16 eV; (−1/−2) at 8.57 eV; (−2/−3) at 9.18 eV; (−3/−4) at 9.38 eV. A still larger cell might move (−1/−2), (−2/−4) and the formation energy by up to as much again, either way.", "The level (−2/−4) takes more than one electron at once, but there the charge −3 lies 0.03 eV higher, so near that a negative U isn't shown.", "At a charge of +2, it has 4 O at 2.00 Å, where Be had 4 O at 1.64 Å. At a charge of +1, with one unpaired electron and 90% of the atoms' spin on one Pb and four O, it has 4 O at 2.08 Å, where Be had 4 O at 1.64 Å. At a charge of 0, it has 4 O at 2.18 Å, where Be had 4 O at 1.64 Å. At a charge of −1, with one unpaired electron and 47% of the atoms' spin on one Pb, it has 4 O at 2.20 to 2.35 Å and 2 Be at 2.66 Å, where Be had 4 O at 1.64 Å and 2 Be at 2.69 Å, and 2 O atoms have moved 0.6 to 0.7 Å away from the defect's site. At a charge of −2, it has 4 O at 2.21 to 2.51 Å and 5 Be at 2.46 to 2.69 Å, where Be had 4 O at 1.64 Å and 4 Be at 2.68 Å, and 2 O atoms have moved 0.7 to 0.8 Å away from the defect's site.", "At a charge of +1 the defect can capture an electron from the conduction-band bottom, which frees 5.79 eV. The atoms then move, by 1.3 amu^½ Å in mass-weighted distance, and give 1.15 eV to phonons, so the emission peaks at 4.65 eV. Of that relaxation, 0.43 eV is the correction for the cell's size, mostly for the ions' polarisation beyond it. The motion and its forces are only those within the cell. By the forces that set off that motion, the phonons' mean energy is 101 meV, and so the Huang–Rhys factor is 11. That makes the band 0.80 eV wide at half its height in the cold, and 0.82 eV at 300 K. The two states' parabolas cross 4.7 eV up, which is the classical barrier to capture without light. Any error in HSE06's gap passes into these energies. Stiff modes rule the phonons' mean energy, so the Huang–Rhys factor is a lower bound. In our tests of an earlier version of this method in GaN, emission peaks were 0.15 to 0.9 eV too low, or 4 to 26% of its gap.", "Spin–orbit coupling is left out, and could move a level in the 6p shell of Pb by half an eV or more, though hardly one in its 6s shell. The search stops at a charge of −4, though the defect may have room for more electrons. So a level may be missing, and the formation energy too high where the Fermi level is high.", "O₂ is taken as no richer than at 1000 K and 1 bar, and all else is at 0 K.", "The supercell's shape and volume were held, and the strain around this Pb reaches its images, so the formation energies may be too high or too low.", "The size correction reaches 3.3 eV in the first supercell, so the energy at a charge of +2, −3 and −4 is less sure. Its structure at a charge of −4 isn't described here, and may differ by bonds that are broken or made. HSE06 often makes so wide a gap too narrow, by a few tenths of an eV or, in the widest, by over 2 eV, so levels may lie further from one edge or both than is given, and one just inside the true gap may be missed. The edges' error also passes into the formation energies of charged states, and of those with a shallow or localised carrier.", "The chemical potentials rest on energies at 0 K in r²SCAN, by our DFT code, of the elements, the host and any competing phases, each relaxed within its symmetry and searched for lower magnetic states in small cells. Those phases were picked from lists of known and predicted crystals by earlier calculations and learned potentials' estimates, so one may have been missed. Unmeasured cells that seem to be only the host with a little of the guest weren't counted.", "The formation energy depends only on the difference between the two chemical potentials, and other pairs may give the same."], "on HSE06": ["Our DFT code then relaxed the perfect cell and seven of the defect's structures in HSE06, on the same lattice. The perfect cell's atoms hardly moved. The valence-band top and the gap of 9.56 eV are HSE06's by our DFT code for the crystal's own cell, whose atoms were relaxed likewise, but on a k-mesh and with its symmetry kept. That hardly changed the gap.", "At each structure's end our DFT code searched for a lower electronic state, with the net spin free. The atoms were held in that search, so it can miss a state that is lower only once they have moved. For the states that count it found none more than 0.03 eV lower.", "With r²SCAN, VASP also relaxed the states that are stable or nearly so in a larger supercell, of 224 atoms whose images lie 12.5 Å apart, and corrected them likewise. That changed their energies by −0.18 eV at +2, −0.18 eV at +1, −0.23 eV at 0, −0.32 eV at −1, −0.51 eV at −2, −0.79 eV at −3 and −1.33 eV at −4. HSE06 wasn't run in that cell, and its energies at those charges are given the same changes. A still larger cell might move a level by up to as much again, either way. Any other charge takes the change of the nearest one that was repeated.", "As the Fermi level rises through the gap, the defect's charge goes from +2 to +1, then 0, then −1, then −2, then −4. (+2/+1) lies 2.88 eV above the valence-band top and 6.68 eV below the conduction-band bottom. (+1/0) lies 3.66 eV above the valence-band top and 5.91 eV below the conduction-band bottom. (0/−1) lies 7.89 eV above the valence-band top and 1.67 eV below the conduction-band bottom. (−1/−2) lies 8.14 eV above the valence-band top and 1.42 eV below the conduction-band bottom. (−2/−4) lies 8.68 eV above the valence-band top and 0.88 eV below the conduction-band bottom. It takes more than one electron at once, but there the charge −3 lies 0.05 eV higher, so near that a negative U isn't shown.", "Counting from the valence-band top, the study from r²SCAN's energies, in the same gap, has (+2/+1) at 2.92 eV; (+1/0) at 3.77 eV; (0/−1) at 8.07 eV; (−1/−2) at 8.38 eV; (−2/−4) at 8.87 eV.", "At a charge of +2, it has 4 O at 1.98 Å, where Be had 4 O at 1.64 Å. At a charge of +1, with one unpaired electron and 88% of the atoms' spin on one Pb and four O, it has 4 O at 2.07 Å, where Be had 4 O at 1.64 Å. At a charge of 0, it has 4 O at 2.16 to 2.21 Å, where Be had 4 O at 1.64 Å. At a charge of −1, with one unpaired electron and 38% of the atoms' spin on one Pb, it has 4 O at 2.20 to 2.36 Å and 2 Be at 2.66 Å, where Be had 4 O at 1.64 Å and 2 Be at 2.69 Å, and 2 O atoms have moved 0.6 to 0.7 Å away from the defect's site. At a charge of −2, it has 4 O at 2.22 to 2.53 Å and 5 Be at 2.45 to 2.67 Å, where Be had 4 O at 1.64 Å and 4 Be at 2.68 Å, and lies 0.3 Å off the site, and 2 O atoms have moved 0.7 to 0.8 Å away from the defect's site.", "The defect's own relaxation in HSE06 gained 0.02 eV at +2, 0.01 eV at +1, 0.01 eV at 0, 0.01 eV at −1, 0.02 eV at −2, 0.02 eV at −3 and 0.02 eV at −4.", "At a charge of +1 the defect can capture an electron from the conduction-band bottom, which frees 5.91 eV. The atoms then move, by 1.3 amu^½ Å in mass-weighted distance, and give 1.18 eV to phonons, so the emission peaks at 4.73 eV. Of that relaxation, 0.43 eV is the correction for the cell's size, mostly for the ions' polarisation beyond it. The motion and its forces are only those within the cell. By the forces that set off that motion, the phonons' mean energy is 100 meV, and so the Huang–Rhys factor is 12. That makes the band 0.81 eV wide at half its height in the cold, and 0.83 eV at 300 K. The two states' parabolas cross 4.7 eV up, which is the classical barrier to capture without light. Any error in HSE06's gap passes into these energies. Stiff modes rule the phonons' mean energy, so the Huang–Rhys factor is a lower bound. This hybrid's light, as it's calculated here, wasn't checked against measurement.", "Spin–orbit coupling is left out, and could move a level in the 6p shell of Pb by half an eV or more, though hardly one in its 6s shell. The search stops at a charge of −4, though the defect may have room for more electrons. So a level may be missing where the Fermi level is high.", "HSE06 often makes so wide a gap too narrow, by a few tenths of an eV or, in the widest, by over 2 eV, so levels may lie further from one edge or both than is given, and one just inside the true gap may be missed."], "on DD-RSH-CAM": ["Our DFT code then relaxed the perfect cell and seven of the defect's structures in DD-RSH-CAM, on the same lattice. The perfect cell's atoms hardly moved. The valence-band top and the gap of 11.66 eV are DD-RSH-CAM's by our DFT code for the crystal's own cell, whose atoms were relaxed likewise, but on a k-mesh and with its symmetry kept. That narrowed the gap by 0.01 eV. DD-RSH-CAM's share of exact exchange falls from 100% at short range to 34% at long range, which is the inverse of the crystal's electronic permittivity, and is half way between at 0.3 Å.", "At each structure's end our DFT code searched for a lower electronic state, with the net spin free. The atoms were held in that search, so it can miss a state that is lower only once they have moved. For the states that count it found none more than 0.03 eV lower.", "With r²SCAN, VASP also relaxed the states that are stable or nearly so in a larger supercell, of 224 atoms whose images lie 12.5 Å apart, and corrected them likewise. That changed their energies by −0.18 eV at +2, −0.18 eV at +1, −0.23 eV at 0, −0.32 eV at −1, −0.51 eV at −2, −0.79 eV at −3 and −1.33 eV at −4. DD-RSH-CAM wasn't run in that cell, and its energies at those charges are given the same changes. A still larger cell might move a level by up to as much again, either way. Any other charge takes the change of the nearest one that was repeated.", "As the Fermi level rises through the gap, the defect's charge goes from +2 to +1, then 0, then −1, then −2, then −4. (+2/+1) lies 4.40 eV above the valence-band top and 7.27 eV below the conduction-band bottom. (+1/0) lies 5.14 eV above the valence-band top and 6.52 eV below the conduction-band bottom. (0/−1) lies 9.32 eV above the valence-band top and 2.34 eV below the conduction-band bottom. (−1/−2) lies 9.59 eV above the valence-band top and 2.07 eV below the conduction-band bottom. (−2/−4) lies 10.12 eV above the valence-band top and 1.54 eV below the conduction-band bottom. It takes more than one electron at once, but there the charge −3 lies 0.03 eV higher, so near that a negative U isn't shown.", "Counting from the valence-band top, the study from r²SCAN's energies, in HSE06's gap of 9.6 eV, has (+2/+1) at 2.92 eV; (+1/0) at 3.77 eV; (0/−1) at 8.07 eV; (−1/−2) at 8.38 eV; (−2/−4) at 8.87 eV. That puts (+2/+1) 6.65 eV, (+1/0) 5.79 eV, (0/−1) 1.49 eV, (−1/−2) 1.18 eV and (−2/−4) 0.70 eV below HSE06's conduction-band bottom.", "At a charge of +2, it has 4 O at 1.96 to 1.99 Å, where Be had 4 O at 1.64 Å. At a charge of +1, with one unpaired electron and 90% of the atoms' spin on one Pb and four O, it has 4 O at 2.07 Å, where Be had 4 O at 1.64 Å. At a charge of 0, it has 4 O at 2.15 to 2.20 Å, where Be had 4 O at 1.64 Å. At a charge of −1, with one unpaired electron and 39% of the atoms' spin on one Pb, it has 4 O at 2.19 to 2.37 Å and 2 Be at 2.67 Å, where Be had 4 O at 1.64 Å and 2 Be at 2.69 Å, and 2 O atoms have moved 0.6 to 0.7 Å away from the defect's site. At a charge of −2, it has 4 O at 2.21 to 2.54 Å and 5 Be at 2.45 to 2.67 Å, where Be had 4 O at 1.64 Å and 4 Be at 2.68 Å, and lies 0.3 Å off the site, and 2 O atoms have moved 0.7 to 0.8 Å away from the defect's site.", "The defect's own relaxation in DD-RSH-CAM gained 0.06 eV at +2, 0.03 eV at +1, 0.02 eV at 0, 0.02 eV at −1, 0.03 eV at −2, 0.04 eV at −3 and 0.05 eV at −4.", "At a charge of +1 the defect can capture an electron from the conduction-band bottom, which frees 6.52 eV. The atoms then move, by 1.3 amu^½ Å in mass-weighted distance, and give 1.24 eV to phonons, so the emission peaks at 5.28 eV. Of that relaxation, 0.43 eV is the correction for the cell's size, mostly for the ions' polarisation beyond it. The motion and its forces are only those within the cell. By the forces that set off that motion, the phonons' mean energy is 102 meV, and so the Huang–Rhys factor is 12. That makes the band 0.84 eV wide at half its height in the cold, and 0.85 eV at 300 K. The two states' parabolas cross 5.6 eV up, which is the classical barrier to capture without light. Any error in DD-RSH-CAM's gap passes into these energies. Stiff modes rule the phonons' mean energy, so the Huang–Rhys factor is a lower bound. This hybrid's light, as it's calculated here, wasn't checked against measurement.", "Spin–orbit coupling is left out, and could move a level in the 6p shell of Pb by half an eV or more, though hardly one in its 6s shell. The search stops at a charge of −4, though the defect may have room for more electrons. So a level may be missing where the Fermi level is high.", "In our tests on oxides of Zn, Cd or main-group metals, DD-RSH-CAM's gap was usually wider than the measured one, in nine of them by 0.7 eV on average. So this gap may be too wide, and levels may lie nearer one edge or both than is given."]}, "run_times": ["HSE06 single point, with a search for lower states, in our DFT code, 2 runs (104 atoms): 110 to 123 s each on 8 vCPUs (AMD EPYC, Intel Xeon).", "HSE06 relaxation, with a search for lower states, in our DFT code, 8 runs (104 atoms): 61 to 861 s each on 8 vCPUs (AMD EPYC, Intel Xeon).", "HSE06 band edges of the host in our DFT code, 2 runs (4 atoms): 5 to 6 s each on 16 vCPUs (AMD EPYC).", "HSE06 relaxation of the host's own cell in our DFT code (4 atoms): 7 s on 8 vCPUs (AMD EPYC).", "DD-RSH-CAM single point, with a search for lower states, in our DFT code, 2 runs (104 atoms): 175 to 230 s each on 8 vCPUs (AMD EPYC, Intel Xeon).", "DD-RSH-CAM relaxation, with a search for lower states, in our DFT code, 8 runs (104 atoms): 119 to 3,031 s each on 8 vCPUs (AMD EPYC, Intel Xeon).", "DD-RSH-CAM band edges of the host in our DFT code (4 atoms): 6 s on 16 vCPUs (AMD EPYC).", "DD-RSH-CAM relaxation of the host's own cell in our DFT code (4 atoms): 14 s on 8 vCPUs (AMD EPYC).", "DD-RSH-CAM band edges of the host in our DFT code (4 atoms): 28 s on 8 vCPUs (Intel Xeon).", "HSE06 single point of a reference in our DFT code, 2 runs (1 to 2 atoms): 10 to 18 s each on 8 vCPUs (AMD EPYC).", "r²SCAN single point, with a search for lower states, in our DFT code, 7 runs (104 atoms): 53 to 275 s each on 8 vCPUs (Intel Xeon).", "r²SCAN single point of a reference in our DFT code, 2 runs (1 to 2 atoms): 3 to 4 s each on 8 vCPUs (AMD EPYC).", "G₀W₀ of the host in our DFT code (4 atoms): 12 s on 16 vCPUs (Intel Xeon).", "G₀W₀ of a doped supercell in our DFT code, 4 runs (104 atoms): 85 to 451 s each on 16 vCPUs (Intel Xeon)."]}